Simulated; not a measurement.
{"formula": "Rb2NaWF6", "space_group": "Fm-3m", "property": "magnetic ground state among collinear orders", "method": {"name": "r²SCAN+U (U = 3 eV on W)", "program": "dft", "known_error": "On oxides and halides with a U in our tests, it told rightly whether a magnet has a net moment or is an antiferromagnet in 158 of 184, missed measured ordered moments by 0.3 μB on average, and gave an order to 10 of 11 that really have none. Its competing phases and elements may have used any of our builds. Put on one zero, their energies agreed within 0.13 meV per atom in nine of ten, but about one magnetic run in fifty ended in another state."}, "notes": ["The moments are spins alone, and a site's is that within a sphere whose radius is about 0.4 of its atom's shortest bond. That holds only a third to three quarters of a 4d or 5d ion's spin.", "The values with spin–orbit coupling rest on a further run, with no atom moved and the spins started along c. All the others leave it out.", "The gap in r²SCAN+U may be too narrow, but a U on Mo or W can also open a gap in a crystal that is really a metal.", "The magnetic orders were compared without spin–orbit coupling, which is strong on W, and can change which is lowest."], "caution": "Some of these results are doubtful; see the notes after them.", "structure": {"cell": {"a": 8.632}, "sites": [["Rb", "8c", 0.25, 0.25, 0.25], ["Na", "4a", 0, 0, 0], ["W", "4b", 0.5, 0.5, 0.5], ["F", "24e", 0.2598, 0, 0]], "relaxed_in": "r²SCAN+U (U = 3 eV on W)", "starting_structure": "a calculated one from the Alexandria database"}, "values": {"magnetic_order": "ferromagnetic", "kind_of_order_is_decided_in_this_method": false, "net_moment_μB_per_formula_unit": 3.0, "magnetisation_T": 0.22, "site_moments_μB": {"W": 1.5, "F": 0.04}, "with_spin_orbit": {"sizes_of_spin_moments_μB": {"W": 1.48}, "net_spin_moment_μB_per_formula_unit": 2.96}, "without_it_on_the_same_k_points": {"sizes_of_spin_moments_μB": {"W": 1.5}, "net_spin_moment_μB_per_formula_unit": 3.0}, "list_of_orders": [{"order": "spins opposed in 2/3 of the W–W pairs at 6.10 Å", "energy_meV_per_magnetic_atom": -0.2}, {"order": "spins opposed in half of the W–W pairs at 6.10 Å", "energy_meV_per_magnetic_atom": -0.2}, {"order": "parallel spins", "energy_meV_per_magnetic_atom": 0}, {"order": "no moments", "energy_meV_per_magnetic_atom": 3879}]}, "ground_state": {"method": "r²SCAN+U", "program": "dft", "energy_above_hull_meV_per_atom": 0}, "notes_on_the_results": {"notes": ["By their coarse meshes of k-points, the list's energies can be several meV off.", "The lowest orders that were compared lie within 1 meV per magnetic atom of each other, so in this method the crystal would order only below about 10 K, if at all, unless other pairs of spins couple more strongly.", "The lowest calculated mixture of competing phases rests on the fitted energy of W, with which that metal's compounds are usually off by 0.1 eV for each of its atoms, and seldom by over 0.3. Alloys and other metal-rich compounds of W are left out in r²SCAN+U, and one of them might lower the mixture.", "The magnetic order is undecided, since the lowest states are too close to rank with confidence. One of them has opposed spins and no net moment, and the values are for another.", "No state is clearly lower than this one, of those found from four collinear starts. The list's distances and energies, per W, are from rougher runs with fewer k-points, on the structure relaxed from parallel spins. With the full k-points, and relaxed only where that promised a gain, the best other state lies 0.2 meV per W lower. That is so slight that parallel spins are shown by convention. The gap depends on the order: in r²SCAN+U and on the same k-points, another state, with opposed spins and no net moment, has a gap that is 0.18 eV wider. In the list, the state at +3879 is a metal."]}}